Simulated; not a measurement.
{"material": "amorphous SiO₂/largely crystalline HfO₂ with an oxide layer of 50% P and 50% Y", "family": "dipole layers between amorphous silica and largely crystalline hafnia", "design": {"dopant": "P", "codopant": "Y", "share": 50}, "added_cations_1e14_per_cm2": {"P": 3.63, "Y": 3.63}, "method": "Learned potentials made this structure. NEP89 quenched the two films, and PET-MAD relaxed them, and then, with every mass set to 25 u, melted the middle of the stack at 5000 K, held it at 3200 K for 4.5 ps, cooled it to 1400 K in 9 ps and then to 100 K, and relaxed it. r²SCAN at 500 eV (PAW, Γ point, dipole correction) then relaxed it for up to 12 steps, towards 0.12 eV/Å. Atoms tagged 0 stayed where the potentials put them, and those tagged 2 moved as one body. A threshold shift is the vacuum step of a blank, which is the same stack with a layer of HfO₂, less this stack's. In trials with P alone, no chain of bonds joined the silica to the hafnia in 3 of 16 cells. The shift of such a cell is that of two separate faces with the oxide between them, and not of a bonded gate stack.", "check_against_measurements": "This method missed its check: for six elements, differences between mean shifts were 0.32 V off, where 0.25 was allowed and predicting no change gives 0.44. That supports a large change's direction, and not its size. The other quantities are unchecked. No measured shift was compared for P. Measured with Y alone, in other stacks: −0.14 V for 0.1 nm of its oxide, and −0.22 V for 0.7 nm (Zheng et al., IEEE Transactions on Electron Devices, 2022).", "limits": "There is no silicon channel, gate metal or fixed charge, and the layer was put at the interface by hand. The potentials have no explicit long-range electrostatics. PET-MAD's energies favour large dipoles more than r²SCAN's do, so it probably exaggerates differences between layers. The slab's free faces can set its gap.", "note": "This is one small glass. Its step scatters by about 0.8 V from glass to glass, so only the mean of many is a prediction. A state's shares are as the DFT code divides it among the atoms, and another division would give other shares.", "caution": "Some of these results are doubtful; see the notes after them.", "zero_of_the_shifts": "The blank only adds HfO₂ to HfO₂, which should shift nothing, yet its vacuum step lies 0.26 ± 0.05 V from that of the stack with no layer, for an unknown cause. So the zero of these shifts is unsure by about that much, and those from the blank were mostly more negative than the measured ones.", "threshold_shift_of_all_cells_V": {"mean": -0.352, "standard_error": 0.103, "cells": 126, "mean_from_the_stack_with_no_layer": -0.091}, "r2SCAN": {"vacuum_step_hafnia_less_silica_eV": -2.259, "slab_gap_eV": 3.715, "highest_filled_state_shares": {"O": 0.96, "Si": 0.01, "Hf": 0.01, "P": 0.02, "Y": 0.01}, "lowest_empty_state_shares": {"O": 0.39, "Si": 0.0, "Hf": 0.61, "P": 0.0, "Y": 0.0}, "threshold_shift_V": 0.405, "largest_force_left_eV_per_angstrom": 0.098, "dopants": {"P": {"effective_coordination_number": 3.9, "oxygen_bond_angstrom": 1.531, "share_of_its_oxygens_on_Si": 0.0, "share_of_its_oxygens_on_Hf": 0.53}, "Y": {"effective_coordination_number": 4.46, "oxygen_bond_angstrom": 2.205, "share_of_its_oxygens_on_Si": 0.33, "share_of_its_oxygens_on_Hf": 0.33}}, "Si_O_Si_bridges": 45, "oxygens_on_one_Si": 6, "O_O_bonds": 0}, "structure_from_the_learned_potentials": {"cell_angstrom": [10.5, 10.5, 30.0], "elements": "O O O O O O O O O O Si O O Si O Si O Si Si Si O O Si O Si Si O O O O O O O O O Si Si Si Si O O O O Si Si Si Si O O O O O O Si O Si Si Si O Si Si O O O Si O O O O O O O Hf O O Hf O O O Hf Hf O Hf O Hf Hf Hf Hf O Hf O O Hf O O O Hf Hf Hf O O O O O O O O O O O O Hf Hf O Hf Hf O O O Hf O O Hf O O O O O Hf O O O O O O Hf O O Hf O O O O Hf P O O O O P O O Y O Y O O P O O O Y O O Y P O O", "tags": "000000101001100110010111001110000001011111110011010100101011101010111111111211222211112211212122112222211112221211221211111121212122122122112222111111111111111111111111", "positions_angstrom": [[5.554, 1.892, 6.312], [6.562, 4.452, 5.804], [10.26, 9.547, 7.75], [0.335, 1.472, 8.869], [4.855, 10.169, 7.677], [3.696, 0.195, 5.336], [9.678, 3.314, 11.971], [0.95, 10.071, 5.423], [0.285, 10.197, 14.207], [6.982, 8.707, 7.778], [5.445, 3.518, 6.607], [3.245, 7.345, 13.579], [4.439, 0.791, 11.674], [2.313, 3.588, 6.24], [0.058, 5.784, 8.015], [3.579, 7.018, 9.629], [2.134, 5.234, 12.509], [0.138, 5.9, 6.401], [1.889, 1.726, 8.472], [4.361, 7.562, 12.438], [4.656, 7.613, 8.582], [2.078, 7.081, 9.018], [1.823, 6.674, 13.178], [8.178, 3.979, 9.703], [2.177, 0.62, 5.796], [10.296, 10.442, 9.078], [7.192, 4.295, 12.164], [1.895, 1.469, 12.368], [7.532, 2.026, 11.043], [8.821, 9.131, 5.719], [3.919, 3.954, 6.149], [5.776, 3.847, 8.197], [0.394, 7.495, 6.051], [2.238, 0.575, 7.405], [6.264, 9.827, 5.536], [5.476, 10.051, 11.56], [7.304, 8.705, 6.164], [3.105, 1.689, 11.345], [0.782, 6.136, 9.374], [10.221, 7.037, 10.212], [8.857, 0.09, 9.864], [6.451, 5.773, 10.194], [3.677, 7.866, 10.995], [2.651, 4.668, 11.044], [7.601, 5.665, 6.247], [6.919, 4.729, 9.001], [8.195, 0.61, 11.255], [5.158, 8.925, 12.686], [7.612, 5.646, 7.869], [3.735, 5.486, 10.143], [9.173, 5.46, 5.8], [9.196, 0.704, 12.593], [2.057, 3.175, 7.788], [10.387, 9.056, 6.207], [0.655, 9.554, 10.171], [5.102, 0.3, 6.193], [6.674, 5.79, 11.839], [5.566, 8.991, 8.543], [1.278, 4.793, 10.153], [9.441, 9.754, 13.427], [8.251, 3.456, 11.257], [7.103, 7.134, 5.71], [5.204, 6.192, 12.436], [1.957, 2.213, 5.374], [0.165, 8.311, 11.109], [1.336, 4.87, 5.89], [5.607, 9.531, 10.035], [7.647, 6.784, 12.657], [3.401, 3.294, 11.362], [9.52, 8.78, 12.127], [2.783, 1.435, 9.766], [7.025, 10.254, 11.908], [5.135, 3.155, 18.751], [10.484, 4.014, 17.688], [5.145, 9.849, 20.303], [1.366, 7.221, 23.131], [2.822, 9.135, 19.863], [8.473, 7.083, 21.039], [8.366, 5.855, 24.607], [10.117, 4.556, 24.236], [4.869, 1.972, 23.134], [4.869, 5.852, 24.603], [9.966, 5.595, 20.548], [1.094, 4.396, 20.332], [1.225, 2.834, 19.011], [7.571, 7.306, 14.608], [6.615, 9.805, 24.233], [6.619, 4.559, 24.234], [8.365, 4.226, 16.767], [8.538, 8.342, 19.088], [6.615, 8.332, 22.841], [1.355, 6.861, 20.956], [1.366, 1.97, 23.136], [8.111, 9.829, 20.397], [1.365, 8.661, 24.656], [8.364, 0.603, 24.611], [4.684, 8.134, 19.338], [9.913, 0.529, 20.518], [10.114, 9.806, 24.234], [3.117, 3.082, 22.85], [10.117, 3.082, 22.848], [8.363, 8.662, 24.653], [4.87, 3.412, 24.661], [4.334, 1.978, 17.208], [1.418, 1.487, 20.942], [8.192, 9.52, 17.661], [3.198, 3.654, 19.27], [4.863, 0.603, 24.606], [10.117, 8.332, 22.844], [3.116, 8.333, 22.844], [6.642, 7.348, 19.151], [8.366, 7.22, 23.129], [3.146, 5.35, 20.476], [8.351, 1.764, 21.09], [4.866, 7.221, 23.13], [3.118, 4.556, 24.236], [6.589, 1.706, 18.757], [1.367, 5.851, 24.604], [5.967, 7.872, 15.616], [6.752, 5.853, 20.556], [10.145, 1.654, 18.985], [5.985, 4.381, 17.4], [1.374, 7.928, 19.146], [3.16, 6.657, 18.989], [8.367, 3.413, 24.661], [8.909, 6.944, 15.926], [10.114, 5.803, 22.649], [8.276, 4.645, 20.19], [8.367, 1.97, 23.136], [4.813, 1.814, 20.877], [1.366, 3.41, 24.664], [3.109, 0.554, 22.65], [5.227, 4.584, 20.215], [3.116, 5.805, 22.65], [10.112, 0.554, 22.651], [3.264, 0.458, 20.545], [4.866, 8.66, 24.657], [6.614, 0.554, 22.65], [6.67, 0.728, 20.522], [10.462, 9.262, 19.655], [1.363, 0.602, 24.608], [6.618, 5.804, 22.646], [6.619, 3.083, 22.847], [3.115, 9.808, 24.234], [2.881, 1.517, 17.169], [1.299, 7.738, 12.087], [5.911, 10.382, 15.874], [1.006, 6.822, 14.542], [2.594, 1.098, 18.696], [9.711, 3.426, 16.458], [8.284, 9.218, 14.378], [4.725, 8.88, 17.505], [7.523, 0.861, 16.797], [10.056, 6.752, 18.842], [1.821, 9.024, 15.294], [1.948, 2.72, 17.041], [4.794, 6.936, 21.038], [5.133, 9.099, 16.011], [3.9, 9.129, 15.17], [2.452, 0.428, 16.257], [6.771, 5.283, 15.144], [0.164, 6.142, 16.454], [9.47, 1.949, 16.286], [1.328, 7.94, 17.142], [0.213, 2.171, 13.427], [6.867, 4.155, 16.119], [10.381, 3.991, 15.202], [6.745, 2.738, 15.649]]}, "structure_after_r2SCAN": {"cell_angstrom": [10.5, 10.5, 30.0], "elements": "O O O O O O O O O O Si O O Si O Si O Si Si Si O O Si O Si Si O O O O O O O O O Si Si Si Si O O O O Si Si Si Si O O O O O O Si O Si Si Si O Si Si O O O Si O O O O O O O Hf O O Hf O O O Hf Hf O Hf O Hf Hf Hf Hf O Hf O O Hf O O O Hf Hf Hf O O O O O O O O O O O O Hf Hf O Hf Hf O O O Hf O O Hf O O O O O Hf O O O O O O Hf O O Hf O O O O Hf P O O O O P O O Y O Y O O P O O O Y O O Y P O O", "tags": "000000101001100110010111001110000001011111110011010100101011101010111111111211222211112211212122112222211112221211221211111121212122122122112222111111111111111111111111", "positions_angstrom": [[5.554, 1.892, 6.312], [6.562, 4.452, 5.804], [10.26, 9.547, 7.75], [0.335, 1.472, 8.869], [4.855, 10.169, 7.677], [3.696, 0.195, 5.336], [9.721, 3.336, 11.947], [0.95, 10.071, 5.423], [0.382, 10.234, 14.152], [6.982, 8.707, 7.778], [5.445, 3.518, 6.607], [3.276, 7.385, 13.552], [4.492, 0.793, 11.647], [2.313, 3.588, 6.24], [0.058, 5.784, 8.015], [3.584, 7.021, 9.619], [2.235, 5.234, 12.481], [0.138, 5.9, 6.401], [1.889, 1.726, 8.472], [4.421, 7.569, 12.419], [4.656, 7.613, 8.582], [2.074, 7.1, 9.036], [1.878, 6.68, 13.1], [8.19, 3.986, 9.692], [2.177, 0.62, 5.796], [10.296, 10.442, 9.078], [7.248, 4.331, 12.156], [1.977, 1.481, 12.361], [7.564, 2.054, 11.059], [8.821, 9.131, 5.719], [3.919, 3.954, 6.149], [5.776, 3.847, 8.197], [0.394, 7.495, 6.051], [2.238, 0.575, 7.405], [6.264, 9.827, 5.536], [5.536, 10.06, 11.546], [7.304, 8.705, 6.164], [3.165, 1.691, 11.312], [0.784, 6.142, 9.369], [10.205, 7.04, 10.191], [8.858, 0.093, 9.857], [6.456, 5.779, 10.184], [3.727, 7.858, 10.987], [2.696, 4.662, 11.0], [7.601, 5.665, 6.247], [6.919, 4.729, 9.001], [8.228, 0.638, 11.247], [5.228, 8.921, 12.661], [7.612, 5.646, 7.869], [3.763, 5.485, 10.098], [9.173, 5.46, 5.8], [9.274, 0.721, 12.543], [2.057, 3.175, 7.788], [10.387, 9.056, 6.207], [0.667, 9.564, 10.164], [5.102, 0.3, 6.193], [6.718, 5.814, 11.812], [5.566, 8.991, 8.543], [1.299, 4.807, 10.154], [9.533, 9.794, 13.393], [8.291, 3.482, 11.246], [7.103, 7.134, 5.71], [5.258, 6.2, 12.45], [1.957, 2.213, 5.374], [0.192, 8.303, 11.074], [1.336, 4.87, 5.89], [5.672, 9.526, 10.033], [7.704, 6.843, 12.564], [3.458, 3.294, 11.302], [9.597, 8.76, 12.151], [2.795, 1.419, 9.754], [7.073, 10.286, 11.924], [5.289, 3.172, 18.511], [10.626, 4.045, 17.539], [5.319, 9.905, 20.144], [1.552, 7.248, 22.942], [2.999, 9.192, 19.704], [8.657, 7.129, 20.857], [8.552, 5.883, 24.418], [10.302, 4.584, 24.047], [5.054, 1.999, 22.945], [5.054, 5.88, 24.414], [10.15, 5.647, 20.362], [1.272, 4.446, 20.144], [1.394, 2.88, 18.834], [7.689, 7.354, 14.52], [6.8, 9.832, 24.044], [6.805, 4.587, 24.045], [8.512, 4.229, 16.596], [8.718, 8.385, 18.878], [6.8, 8.36, 22.652], [1.54, 6.909, 20.778], [1.551, 1.998, 22.947], [8.274, 9.886, 20.172], [1.551, 8.688, 24.468], [8.55, 0.63, 24.422], [4.867, 8.195, 19.177], [10.092, 0.564, 20.326], [10.3, 9.834, 24.045], [3.303, 3.109, 22.661], [10.302, 3.11, 22.659], [8.549, 8.689, 24.464], [5.055, 3.44, 24.472], [4.465, 2.007, 16.974], [1.593, 1.541, 20.765], [8.404, 9.573, 17.469], [3.368, 3.713, 19.071], [5.048, 0.63, 24.417], [10.302, 8.359, 22.655], [3.302, 8.361, 22.655], [6.822, 7.405, 18.976], [8.551, 7.248, 22.94], [3.336, 5.396, 20.27], [8.531, 1.806, 20.9], [5.051, 7.248, 22.941], [3.303, 4.584, 24.047], [6.745, 1.725, 18.532], [1.553, 5.879, 24.416], [6.065, 7.895, 15.506], [6.936, 5.895, 20.358], [10.33, 1.671, 18.788], [6.126, 4.381, 17.16], [1.56, 7.986, 18.971], [3.35, 6.715, 18.81], [8.553, 3.441, 24.472], [8.991, 6.98, 15.877], [10.299, 5.831, 22.46], [8.465, 4.696, 20.015], [8.552, 1.997, 22.947], [5.0, 1.868, 20.696], [1.551, 3.437, 24.475], [3.294, 0.582, 22.461], [5.427, 4.629, 19.957], [3.302, 5.833, 22.461], [10.298, 0.581, 22.462], [3.453, 0.508, 20.366], [5.051, 8.688, 24.468], [6.799, 0.582, 22.461], [6.853, 0.789, 20.314], [10.633, 9.302, 19.475], [1.549, 0.629, 24.419], [6.804, 5.832, 22.458], [6.805, 3.11, 22.658], [3.3, 9.835, 24.046], [3.015, 1.542, 16.986], [1.375, 7.715, 11.981], [6.075, 10.419, 15.71], [1.025, 6.866, 14.43], [2.783, 1.164, 18.535], [9.879, 3.481, 16.285], [8.376, 9.292, 14.367], [4.886, 8.979, 17.375], [7.73, 0.871, 16.546], [10.243, 6.799, 18.664], [1.956, 9.03, 15.118], [2.083, 2.746, 16.856], [4.981, 6.961, 20.857], [5.272, 9.157, 15.87], [4.036, 9.214, 15.045], [2.541, 0.426, 16.141], [6.945, 5.312, 14.952], [0.279, 6.198, 16.346], [9.676, 2.006, 16.039], [1.507, 7.973, 16.984], [0.297, 2.206, 13.379], [7.035, 4.166, 15.903], [10.542, 4.096, 15.057], [6.936, 2.758, 15.403]]}, "notes_on_the_results": {"known_limit": "The melt's height was fixed by an assumed volume for each oxide, mostly near its crystal's, so the added thickness largely repeats that input, and says little about which volumes suit a glass. Also, the blank's own HfO₂ opens about two Si–O–Si bridges a cell, and leaves about four more oxygens on one Si, so a gain in bridges against the blank needn't mean that a layer makes any. "}, "run_times": ["melt and quench of 2 cells with the learned potential PET-MAD, 64 runs (168 atoms): 2,067 to 4,628 s each on 4 vCPUs (AMD EPYC, Intel Xeon).", "r²SCAN relaxation, 128 runs (168 atoms): 126 to 1,154 s each on 16 vCPUs (AMD EPYC, Intel Xeon).", "HSE06 single point, 4 runs (168 atoms): 426 to 1,003 s each on 16 vCPUs (AMD EPYC, Intel Xeon)."]}